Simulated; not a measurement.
{"series": "Core levels after adsorption of AlMe2Cl on amorphous SiO₂", "what_changes": "how the surface is ended", "about": "These values are gathered from the members' own records, and the series may have further members that aren't given here. A pair of members is compared in the methods that have both. The methods disagree on it if two put it in opposite orders, each by more than any stated margin, and it's otherwise too close to tell if one is within that margin. Signs are counted likewise. A percentage is null where the mean size is within the margin. Agreement between methods doesn't show that they're right.", "quantities": [{"quantity": "Al 2p3/2 binding energy from the clean face's vacuum level, in eV", "methods_and_checks": ["Plane-wave PAW DFT in VASP 6.6.1, as the difference of total energies with and without a core hole, corrected on a surface for the hole's periodic images. Each functional takes the same structure, which r²SCAN+rVV10 in our DFT code relaxed, mostly from a learned potential's proposal. Each element's binding energies are tied to one measured line, so the functionals' agreement on their size shows little, and it's their changes between members that test them. The runs have a frozen core, and on our test molecules r²SCAN's 2p shifts of Al, Si, P and S were on average 6 to 7% larger than all-electron PySCF's, by up to 0.6 eV, and some metals' were off by as large a share or more. A small shift whose initial- and final-state parts nearly cancel can be off by a larger one. A member with unlike atoms of an element gives the sort that its note names. Unless the quantity names an element, that atom can be of another element from one member to the next, as the one that binds comes first. Outside metals each face has its own zero, its vacuum level, so a change of binding energy between faces includes that of their potentials, and spectra wouldn't show it as it stands. Members can differ in their site and coverage, and their own records have the known errors."], "members": [{"member": "amorphous SiO₂ with 4.1 Si–CH₃ per nm²", "note": "2p3/2 of Al in AlMe2Cl, bonded to 2 C and Cl, and to O of the surface; its sort is unchecked against measurements", "r²SCAN": 78.24, "HSE06": 78.19, "PBEsol": 78.1}, {"member": "amorphous SiO₂ with 4.1 F per nm²", "note": "2p3/2 of Al in AlMe2Cl, bonded to 2 C and Cl, and to F of the surface; its sort is unchecked against measurements", "r²SCAN": 79.6, "HSE06": 79.56, "PBEsol": 79.44}, {"member": "amorphous SiO₂ with 4.1 OH per nm²", "note": "2p3/2 of Al in AlMe2Cl, bonded to 2 C and Cl, and to O of the surface; its sort is unchecked against measurements", "r²SCAN": 78.85, "HSE06": 78.81, "PBEsol": 78.72}, {"member": "dried amorphous SiO₂, with strained, exposed Si and 1.4 free OH per nm²", "note": "2p3/2 of Al in AlMe2Cl, bonded to 2 C and Cl, and to O of the surface; its sort is unchecked against measurements", "r²SCAN": 79.78, "HSE06": 79.75, "PBEsol": 79.64}], "agreement": {"margin": 0.1, "all methods": {"on_each_member's_sign": {"agree": 4, "disagree": 0}, "on_each_pair's_order": {"agree": 6, "disagree": 0}}, "HSE06 against r²SCAN": {"on_each_member's_sign": {"agree": 4, "disagree": 0}, "on_each_pair's_order": {"agree": 6, "disagree": 0}, "mean_difference": -0.04, "mean_absolute_difference_as_percent_of_the_mean_size": 0.1, "mean_absolute_difference_in_changes_between_members_as_percent_of_their_mean_size": 1.1}, "PBEsol against r²SCAN": {"on_each_member's_sign": {"agree": 4, "disagree": 0}, "on_each_pair's_order": {"agree": 6, "disagree": 0}, "mean_difference": -0.142, "mean_absolute_difference_as_percent_of_the_mean_size": 0.2, "mean_absolute_difference_in_changes_between_members_as_percent_of_their_mean_size": 1.7}}}, {"quantity": "shift from free AlMe2Cl's Al bonded to 2 C and Cl, in eV", "methods_and_checks": ["Plane-wave PAW DFT in VASP 6.6.1, as the difference of total energies with and without a core hole, corrected on a surface for the hole's periodic images. Each functional takes the same structure, which r²SCAN+rVV10 in our DFT code relaxed, mostly from a learned potential's proposal. Each element's binding energies are tied to one measured line, so the functionals' agreement on their size shows little, and it's their changes between members that test them. The runs have a frozen core, and on our test molecules r²SCAN's 2p shifts of Al, Si, P and S were on average 6 to 7% larger than all-electron PySCF's, by up to 0.6 eV, and some metals' were off by as large a share or more. A small shift whose initial- and final-state parts nearly cancel can be off by a larger one. A member with unlike atoms of an element gives the sort that its note names. Unless the quantity names an element, that atom can be of another element from one member to the next, as the one that binds comes first. Outside metals each face has its own zero, its vacuum level, so a change of binding energy between faces includes that of their potentials, and spectra wouldn't show it as it stands. Members can differ in their site and coverage, and their own records have the known errors."], "members": [{"member": "amorphous SiO₂ with 4.1 Si–CH₃ per nm²", "note": "2p3/2 of Al in AlMe2Cl, bonded to 2 C and Cl, and to O of the surface; counted from free AlMe2Cl's Al bonded to 2 C and Cl; its sort is unchecked against measurements", "r²SCAN": -2.21, "HSE06": -2.24, "PBEsol": -2.27}, {"member": "amorphous SiO₂ with 4.1 F per nm²", "note": "2p3/2 of Al in AlMe2Cl, bonded to 2 C and Cl, and to F of the surface; counted from free AlMe2Cl's Al bonded to 2 C and Cl; its sort is unchecked against measurements", "r²SCAN": -0.85, "HSE06": -0.87, "PBEsol": -0.93}, {"member": "amorphous SiO₂ with 4.1 OH per nm²", "note": "2p3/2 of Al in AlMe2Cl, bonded to 2 C and Cl, and to O of the surface; counted from free AlMe2Cl's Al bonded to 2 C and Cl; its sort is unchecked against measurements", "r²SCAN": -1.6, "HSE06": -1.62, "PBEsol": -1.65}, {"member": "dried amorphous SiO₂, with strained, exposed Si and 1.4 free OH per nm²", "note": "2p3/2 of Al in AlMe2Cl, bonded to 2 C and Cl, and to O of the surface; counted from free AlMe2Cl's Al bonded to 2 C and Cl; its sort is unchecked against measurements", "r²SCAN": -0.68, "HSE06": -0.68, "PBEsol": -0.73}], "agreement": {"margin": 0.1, "all methods": {"on_each_member's_sign": {"agree": 4, "disagree": 0}, "on_each_pair's_order": {"agree": 6, "disagree": 0}}, "HSE06 against r²SCAN": {"on_each_member's_sign": {"agree": 4, "disagree": 0}, "on_each_pair's_order": {"agree": 6, "disagree": 0}, "mean_difference": -0.0175, "mean_absolute_difference_as_percent_of_the_mean_size": 1.3, "mean_absolute_difference_in_changes_between_members_as_percent_of_their_mean_size": 1.7}, "PBEsol against r²SCAN": {"on_each_member's_sign": {"agree": 4, "disagree": 0}, "on_each_pair's_order": {"agree": 6, "disagree": 0}, "mean_difference": -0.06, "mean_absolute_difference_as_percent_of_the_mean_size": 4.5, "mean_absolute_difference_in_changes_between_members_as_percent_of_their_mean_size": 1.9}}}, {"quantity": "Cl 2p3/2 binding energy from the clean face's vacuum level, in eV", "methods_and_checks": ["Plane-wave PAW DFT in VASP 6.6.1, as the difference of total energies with and without a core hole, corrected on a surface for the hole's periodic images. Each functional takes the same structure, which r²SCAN+rVV10 in our DFT code relaxed, mostly from a learned potential's proposal. Each element's binding energies are tied to one measured line, so the functionals' agreement on their size shows little, and it's their changes between members that test them. The runs have a frozen core, and on our test molecules r²SCAN's 2p shifts of Al, Si, P and S were on average 6 to 7% larger than all-electron PySCF's, by up to 0.6 eV, and some metals' were off by as large a share or more. A small shift whose initial- and final-state parts nearly cancel can be off by a larger one. A member with unlike atoms of an element gives the sort that its note names. Unless the quantity names an element, that atom can be of another element from one member to the next, as the one that binds comes first. Outside metals each face has its own zero, its vacuum level, so a change of binding energy between faces includes that of their potentials, and spectra wouldn't show it as it stands. Members can differ in their site and coverage, and their own records have the known errors."], "members": [{"member": "amorphous SiO₂ with 4.1 Si–CH₃ per nm²", "note": "2p3/2 of Cl in AlMe2Cl, bonded to Al; its sort is unchecked against measurements", "r²SCAN": 203.27, "HSE06": 203.23, "PBEsol": 203.27}, {"member": "amorphous SiO₂ with 4.1 F per nm²", "note": "2p3/2 of Cl in AlMe2Cl, bonded to Al; its sort is unchecked against measurements", "r²SCAN": 204.45, "HSE06": 204.41, "PBEsol": 204.41}, {"member": "amorphous SiO₂ with 4.1 OH per nm²", "note": "2p3/2 of Cl in AlMe2Cl, bonded to Al; its sort is unchecked against measurements", "r²SCAN": 204.29, "HSE06": 204.26, "PBEsol": 204.29}, {"member": "dried amorphous SiO₂, with strained, exposed Si and 1.4 free OH per nm²", "note": "2p3/2 of Cl in AlMe2Cl, bonded to Al, and to Si of the surface; its sort is unchecked against measurements", "r²SCAN": 206.45, "HSE06": 206.46, "PBEsol": 206.38}], "agreement": {"margin": 0.1, "all methods": {"on_each_member's_sign": {"agree": 4, "disagree": 0}, "on_each_pair's_order": {"agree": 6, "disagree": 0}}, "HSE06 against r²SCAN": {"on_each_member's_sign": {"agree": 4, "disagree": 0}, "on_each_pair's_order": {"agree": 6, "disagree": 0}, "mean_difference": -0.025, "mean_absolute_difference_as_percent_of_the_mean_size": 0.0, "mean_absolute_difference_in_changes_between_members_as_percent_of_their_mean_size": 1.6}, "PBEsol against r²SCAN": {"on_each_member's_sign": {"agree": 4, "disagree": 0}, "on_each_pair's_order": {"agree": 6, "disagree": 0}, "mean_difference": -0.0275, "mean_absolute_difference_as_percent_of_the_mean_size": 0.0, "mean_absolute_difference_in_changes_between_members_as_percent_of_their_mean_size": 2.6}}}, {"quantity": "shift from free AlMe2Cl's Cl bonded to Al, in eV", "methods_and_checks": ["Plane-wave PAW DFT in VASP 6.6.1, as the difference of total energies with and without a core hole, corrected on a surface for the hole's periodic images. Each functional takes the same structure, which r²SCAN+rVV10 in our DFT code relaxed, mostly from a learned potential's proposal. Each element's binding energies are tied to one measured line, so the functionals' agreement on their size shows little, and it's their changes between members that test them. The runs have a frozen core, and on our test molecules r²SCAN's 2p shifts of Al, Si, P and S were on average 6 to 7% larger than all-electron PySCF's, by up to 0.6 eV, and some metals' were off by as large a share or more. A small shift whose initial- and final-state parts nearly cancel can be off by a larger one. A member with unlike atoms of an element gives the sort that its note names. Unless the quantity names an element, that atom can be of another element from one member to the next, as the one that binds comes first. Outside metals each face has its own zero, its vacuum level, so a change of binding energy between faces includes that of their potentials, and spectra wouldn't show it as it stands. Members can differ in their site and coverage, and their own records have the known errors."], "members": [{"member": "amorphous SiO₂ with 4.1 Si–CH₃ per nm²", "note": "2p3/2 of Cl in AlMe2Cl, bonded to Al; counted from free AlMe2Cl's Cl bonded to Al; its sort is unchecked against measurements", "r²SCAN": -2.09, "HSE06": -2.09, "PBEsol": -2.1}, {"member": "amorphous SiO₂ with 4.1 F per nm²", "note": "2p3/2 of Cl in AlMe2Cl, bonded to Al; counted from free AlMe2Cl's Cl bonded to Al; its sort is unchecked against measurements", "r²SCAN": -0.9, "HSE06": -0.92, "PBEsol": -0.96}, {"member": "amorphous SiO₂ with 4.1 OH per nm²", "note": "2p3/2 of Cl in AlMe2Cl, bonded to Al; counted from free AlMe2Cl's Cl bonded to Al; its sort is unchecked against measurements", "r²SCAN": -1.06, "HSE06": -1.07, "PBEsol": -1.07}, {"member": "dried amorphous SiO₂, with strained, exposed Si and 1.4 free OH per nm²", "note": "2p3/2 of Cl in AlMe2Cl, bonded to Al, and to Si of the surface; counted from free AlMe2Cl's Cl bonded to Al; its sort is unchecked against measurements", "r²SCAN": 1.09, "HSE06": 1.13, "PBEsol": 1.01}], "agreement": {"margin": 0.1, "all methods": {"on_each_member's_sign": {"agree": 4, "disagree": 0}, "on_each_pair's_order": {"agree": 6, "disagree": 0}}, "HSE06 against r²SCAN": {"on_each_member's_sign": {"agree": 4, "disagree": 0}, "on_each_pair's_order": {"agree": 6, "disagree": 0}, "mean_difference": 0.0025, "mean_absolute_difference_as_percent_of_the_mean_size": 1.4, "mean_absolute_difference_in_changes_between_members_as_percent_of_their_mean_size": 2.0}, "PBEsol against r²SCAN": {"on_each_member's_sign": {"agree": 4, "disagree": 0}, "on_each_pair's_order": {"agree": 6, "disagree": 0}, "mean_difference": -0.04, "mean_absolute_difference_as_percent_of_the_mean_size": 3.1, "mean_absolute_difference_in_changes_between_members_as_percent_of_their_mean_size": 2.7}}}, {"quantity": "C 1s binding energy from the clean face's vacuum level, in eV", "methods_and_checks": ["Plane-wave PAW DFT in VASP 6.6.1, as the difference of total energies with and without a core hole, corrected on a surface for the hole's periodic images. Each functional takes the same structure, which r²SCAN+rVV10 in our DFT code relaxed, mostly from a learned potential's proposal. Each element's binding energies are tied to one measured line, so the functionals' agreement on their size shows little, and it's their changes between members that test them. The runs have a frozen core, and on our test molecules r²SCAN's 2p shifts of Al, Si, P and S were on average 6 to 7% larger than all-electron PySCF's, by up to 0.6 eV, and some metals' were off by as large a share or more. A small shift whose initial- and final-state parts nearly cancel can be off by a larger one. A member with unlike atoms of an element gives the sort that its note names. Unless the quantity names an element, that atom can be of another element from one member to the next, as the one that binds comes first. Outside metals each face has its own zero, its vacuum level, so a change of binding energy between faces includes that of their potentials, and spectra wouldn't show it as it stands. Members can differ in their site and coverage, and their own records have the known errors."], "members": [{"member": "amorphous SiO₂ with 4.1 Si–CH₃ per nm²", "note": "1s of C in AlMe2Cl, bonded to 3 H and Al; its sort is unchecked against measurements", "r²SCAN": 287.83, "HSE06": 287.86, "PBEsol": 287.91}, {"member": "amorphous SiO₂ with 4.1 F per nm²", "note": "1s of C in AlMe2Cl, bonded to 3 H and Al; its sort is unchecked against measurements", "r²SCAN": 289.01, "HSE06": 289.04, "PBEsol": 289.07}, {"member": "amorphous SiO₂ with 4.1 OH per nm²", "note": "1s of C in AlMe2Cl, bonded to 3 H and Al; its sort is unchecked against measurements", "r²SCAN": 288.5, "HSE06": 288.54, "PBEsol": 288.59}, {"member": "dried amorphous SiO₂, with strained, exposed Si and 1.4 free OH per nm²", "note": "1s of C in AlMe2Cl, bonded to 3 H and Al; its sort is unchecked against measurements", "r²SCAN": 289.41, "HSE06": 289.45, "PBEsol": 289.47}], "agreement": {"margin": 0.1, "all methods": {"on_each_member's_sign": {"agree": 4, "disagree": 0}, "on_each_pair's_order": {"agree": 6, "disagree": 0}}, "HSE06 against r²SCAN": {"on_each_member's_sign": {"agree": 4, "disagree": 0}, "on_each_pair's_order": {"agree": 6, "disagree": 0}, "mean_difference": 0.035, "mean_absolute_difference_as_percent_of_the_mean_size": 0.0, "mean_absolute_difference_in_changes_between_members_as_percent_of_their_mean_size": 0.8}, "PBEsol against r²SCAN": {"on_each_member's_sign": {"agree": 4, "disagree": 0}, "on_each_pair's_order": {"agree": 6, "disagree": 0}, "mean_difference": 0.0725, "mean_absolute_difference_as_percent_of_the_mean_size": 0.0, "mean_absolute_difference_in_changes_between_members_as_percent_of_their_mean_size": 2.1}}}, {"quantity": "shift from free AlMe2Cl's C bonded to 3 H and Al, in eV", "methods_and_checks": ["Plane-wave PAW DFT in VASP 6.6.1, as the difference of total energies with and without a core hole, corrected on a surface for the hole's periodic images. Each functional takes the same structure, which r²SCAN+rVV10 in our DFT code relaxed, mostly from a learned potential's proposal. Each element's binding energies are tied to one measured line, so the functionals' agreement on their size shows little, and it's their changes between members that test them. The runs have a frozen core, and on our test molecules r²SCAN's 2p shifts of Al, Si, P and S were on average 6 to 7% larger than all-electron PySCF's, by up to 0.6 eV, and some metals' were off by as large a share or more. A small shift whose initial- and final-state parts nearly cancel can be off by a larger one. A member with unlike atoms of an element gives the sort that its note names. Unless the quantity names an element, that atom can be of another element from one member to the next, as the one that binds comes first. Outside metals each face has its own zero, its vacuum level, so a change of binding energy between faces includes that of their potentials, and spectra wouldn't show it as it stands. Members can differ in their site and coverage, and their own records have the known errors."], "members": [{"member": "amorphous SiO₂ with 4.1 Si–CH₃ per nm²", "note": "1s of C in AlMe2Cl, bonded to 3 H and Al; counted from free AlMe2Cl's C bonded to 3 H and Al; its sort is unchecked against measurements", "r²SCAN": -2.08, "HSE06": -2.08, "PBEsol": -2.09}, {"member": "amorphous SiO₂ with 4.1 F per nm²", "note": "1s of C in AlMe2Cl, bonded to 3 H and Al; counted from free AlMe2Cl's C bonded to 3 H and Al; its sort is unchecked against measurements", "r²SCAN": -0.9, "HSE06": -0.9, "PBEsol": -0.92}, {"member": "amorphous SiO₂ with 4.1 OH per nm²", "note": "1s of C in AlMe2Cl, bonded to 3 H and Al; counted from free AlMe2Cl's C bonded to 3 H and Al; its sort is unchecked against measurements", "r²SCAN": -1.4, "HSE06": -1.4, "PBEsol": -1.4}, {"member": "dried amorphous SiO₂, with strained, exposed Si and 1.4 free OH per nm²", "note": "1s of C in AlMe2Cl, bonded to 3 H and Al; counted from free AlMe2Cl's C bonded to 3 H and Al; its sort is unchecked against measurements", "r²SCAN": -0.5, "HSE06": -0.49, "PBEsol": -0.53}], "agreement": {"margin": 0.1, "all methods": {"on_each_member's_sign": {"agree": 4, "disagree": 0}, "on_each_pair's_order": {"agree": 6, "disagree": 0}}, "HSE06 against r²SCAN": {"on_each_member's_sign": {"agree": 4, "disagree": 0}, "on_each_pair's_order": {"agree": 6, "disagree": 0}, "mean_difference": 0.0025, "mean_absolute_difference_as_percent_of_the_mean_size": 0.2, "mean_absolute_difference_in_changes_between_members_as_percent_of_their_mean_size": 0.6}, "PBEsol against r²SCAN": {"on_each_member's_sign": {"agree": 4, "disagree": 0}, "on_each_pair's_order": {"agree": 6, "disagree": 0}, "mean_difference": -0.015, "mean_absolute_difference_as_percent_of_the_mean_size": 1.2, "mean_absolute_difference_in_changes_between_members_as_percent_of_their_mean_size": 1.9}}}, {"quantity": "shift from the substrate's own line, of a surface atom that the species has changed, in eV", "methods_and_checks": ["Plane-wave PAW DFT in VASP 6.6.1, as the difference of total energies with and without a core hole, corrected on a surface for the hole's periodic images. Each functional takes the same structure, which r²SCAN+rVV10 in our DFT code relaxed, mostly from a learned potential's proposal. Each element's binding energies are tied to one measured line, so the functionals' agreement on their size shows little, and it's their changes between members that test them. The runs have a frozen core, and on our test molecules r²SCAN's 2p shifts of Al, Si, P and S were on average 6 to 7% larger than all-electron PySCF's, by up to 0.6 eV, and some metals' were off by as large a share or more. A small shift whose initial- and final-state parts nearly cancel can be off by a larger one. A member with unlike atoms of an element gives the sort that its note names. Unless the quantity names an element, that atom can be of another element from one member to the next, as the one that binds comes first. Outside metals each face has its own zero, its vacuum level, so a change of binding energy between faces includes that of their potentials, and spectra wouldn't show it as it stands. Members can differ in their site and coverage, and their own records have the known errors."], "members": [{"member": "amorphous SiO₂ with 4.1 Si–CH₃ per nm²", "note": "1s of surface O bonded to 2 Si, and to Al of the species; its sort is unchecked against measurements", "r²SCAN": 0.69, "HSE06": 0.71, "PBEsol": 0.67}, {"member": "amorphous SiO₂ with 4.1 OH per nm²", "note": "1s of surface O bonded to H and Si, and to Al of the species; its sort is unchecked against measurements", "r²SCAN": 0.77, "HSE06": 0.79, "PBEsol": 0.74}, {"member": "dried amorphous SiO₂, with strained, exposed Si and 1.4 free OH per nm²", "note": "2p3/2 of surface Si bonded to 4 O, and to Cl of the species; its sort is unchecked against measurements", "r²SCAN": 1.04, "HSE06": 1.1, "PBEsol": 0.97}], "agreement": {"margin": 0.1, "all methods": {"on_each_member's_sign": {"agree": 3, "disagree": 0}, "on_each_pair's_order": {"agree": 2, "disagree": 0, "too_close_to_tell": 1}}, "HSE06 against r²SCAN": {"on_each_member's_sign": {"agree": 3, "disagree": 0}, "on_each_pair's_order": {"agree": 2, "disagree": 0, "too_close_to_tell": 1}, "mean_difference": 0.0333, "mean_absolute_difference_as_percent_of_the_mean_size": 4.0, "mean_absolute_difference_in_changes_between_members_as_percent_of_their_mean_size": 11.4}, "PBEsol against r²SCAN": {"on_each_member's_sign": {"agree": 3, "disagree": 0}, "on_each_pair's_order": {"agree": 2, "disagree": 0, "too_close_to_tell": 1}, "mean_difference": -0.04, "mean_absolute_difference_as_percent_of_the_mean_size": 4.8, "mean_absolute_difference_in_changes_between_members_as_percent_of_their_mean_size": 14.3}}}]}